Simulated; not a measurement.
{"formula": "Mn4Co5Ga", "space_group": "P4/mmm", "property": "surface energy and work function", "of": {"face": "(1 0 0)", "terminations": ["Mn4Ga, with 5 Co at 1.43 Å beneath it as cut", "5 Co, with Mn4Ga at 1.43 Å beneath it as cut"]}, "method": {"name": "r²SCAN on a slab", "program": "dft", "known_error": "In our r²SCAN tests on four faces of Fe and Ni, work functions were 0.25 to 1.0 eV too low, and Fe's mean surface energy matched measurement; other magnets' are untested."}, "notes": ["The slab was started in the crystal's magnetic order, and no other was tried at the face.", "The surface stress is rough: in our test on one face of a metal, it went from 0.8 to 1.9 N/m with the mesh and the thickness.", "The moments are sizes, for each element's outermost atoms, however deep those lie. Each is within a sphere whose radius is about 0.4 of its atom's shortest bond, so a change in that bond at the face changes the value by that alone.", "The slab's two sides differ, so its energy and stress are their means, and any pair of numbers is in the order of the terminations.", "The slab is bare and stoichiometric. A learned potential (PET-OMat) chose its cut and starting positions, from which r²SCAN relaxed it, with its middle held. A reconstruction may have been missed, and no other thickness was tried.", "The remaining notes are on the crystal's structure and ground state.", "r²SCAN puts the magnetic metals Cr, Fe and Co too low in energy beside many of their compounds, so one that has been made can seem unstable, most of all where that element is among its competing phases.", "r²SCAN can give a metal moments that are too large, or that the real one lacks, and can choose the wrong order.", "r²SCAN's large moments on Mn made several metals' volumes over 5% too large in our tests."], "values": {"mean_surface_energy_J_per_m2": 2.19, "work_function_eV": [3.85, 4.05], "mean_tensile_surface_stress_averaged_over_directions_N_per_m": 1.2, "outer_atoms_move_out_from_slab_middle_A": [{"Mn": 0.01, "Ga": -0.03}, {"Co": {"least": 0.01, "greatest": 0.13}}], "moment_within_spheres_of_topmost_atoms_μB": [{"Mn": 3.77, "Co": 1.28}, {"Mn": 3.25, "Co": 2.09}], "their_moment_within_spheres_in_the_crystal_μB": [{"Mn": 3.09, "Co": 1.13}, {"Mn": 3.09, "Co": 1.13}]}, "structure": {"cell": {"a": 2.862, "c": 14.148}, "sites": [["Mn", "2g", 0, 0, 0.0998], ["Mn", "2g", 0, 0, 0.2993], ["Co", "1c", 0.5, 0.5, 0], ["Co", "2h", 0.5, 0.5, 0.1993], ["Co", "2h", 0.5, 0.5, 0.4002], ["Ga", "1b", 0, 0, 0.5]], "relaxed_in": "r²SCAN", "starting_structure": "a calculated one from the Alexandria database", "slab": {"atoms": 80, "thickness_A": 11.4, "surface_cell": {"a": 2.86, "b": 28.3, "gamma": 90.0}}}, "ground_state": {"method": "r²SCAN", "program": "dft", "energy_above_hull_meV_per_atom": 60, "magnetic_order": "antiferromagnetic"}, "notes_on_the_results": {"notes": ["The cut breaks 39.5 Mn–Co (2.47 to 2.48 Å), 12.3 Co–Co (2.86 Å), 9.9 Co–Ga (2.47 Å), 9.9 Mn–Mn (2.86 Å) and 2.5 Ga–Ga (2.86 Å) bonds per nm², for the two new faces together."]}, "run_times": {"this_property": ["The learned potential PET-OMat, first guess at the structure, which DFT may not use (20 atoms): 10 s on 4 vCPUs (Intel Xeon).", "The learned potential PET-OMat, screening and relaxations of candidate slabs, 3 runs (at most 96 atoms): from 35 s (1 face) to 86 s (6 faces) on 16 vCPUs, summing to 2.7 min.", "r²SCAN relaxation in a fixed cell (20 atoms, 169 k-points, spin-polarised, cell with vacuum, 4 steps): 89 s on 4 vCPUs (Intel Xeon 6975P-C).", "r²SCAN relaxation in a fixed cell (40 atoms, 91 k-points, spin-polarised, cell with vacuum, 7 steps): 3.2 min on 16 vCPUs (AMD EPYC).", "r²SCAN single point (20 atoms, 361 k-points, spin-polarised, cell with vacuum): 4.2 min on 4 vCPUs (Intel Xeon Platinum 8488C).", "r²SCAN single point, 3 runs (spin-polarised): from 19 s (20 atoms, 1,083 k-points) to 3.9 min (40 atoms, 190 k-points, cell with vacuum) on 16 vCPUs (AMD EPYC), summing to 5.6 min.", "r²SCAN single point, 2 runs (20 atoms, spin-polarised): 5 s (874 k-points) and 5 s (912 k-points) on one H100 GPU.", "r²SCAN relaxation in a fixed cell, 2 runs (80 atoms, 26 k-points, spin-polarised, cell with vacuum): 7.0 min (8 steps) and 13 min (7 steps) on 16 vCPUs.", "r²SCAN single point, 2 runs (80 atoms, 38 k-points, spin-polarised, cell with vacuum): 3.2 to 16 min each on 16 vCPUs.", "Together these used 14 vCPU-hours and 10 s of an H100.", "These runs were for 4 cuts of its faces together."]}}